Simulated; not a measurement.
{"formula": "HoIrGe2", "space_group": "Immm", "property": "lattice thermal conductivity", "of": {"temperature_K": 300}, "method": {"name": "the phonons' Boltzmann equation with three-phonon, four-phonon and isotope scattering but none by electrons, and wave-like tunnelling between branches, on forces from r²SCAN", "program": "Our DFT code, phono3py 4.13 and FourPhonon 1.3, with our own scripts for the force constants", "known_error": "In our test on six metals, against the lattice's part in published calculations that have the electrons' scattering, three came within 15% and three were about 2 to 4 times too high, and four carbides and nitrides that we checked for their high values were 4 to 9 times too high."}, "notes": ["The conductivity is a mean over directions, for the perfect lattice as it is at 0 K, whether or not that survives to this temperature.", "The force constants were fitted to the forces in 86 randomly displaced supercells, without the long-range forces of Born charges, which need a gap.", "In r²SCAN the crystal has no gap, or one of under 0.1 eV. Heat that electrons carry, which is most of a good metal's, is left out, and so is their scattering of phonons. In our test, InAs, InSb and black phosphorus, whose calculated gaps are under 0.1 eV, came within 13% of their measured conductivities. Cu, TiC and θ-TaN came within 15% of the lattice's part in published calculations that have that scattering, but W was 4 times as high. Al was about 2 to 3.5 times as high as published even without it.", "The strongest bonds set the cubic forces' share, which says little of a loosely held atom.", "The carriers' medians are weighted by the heat that each mode carries, and that of the free path needn't be the product of the other two. These medians follow whichever modes still carry the heat, so more scattering can raise them.", "Branches are counted from the lowest at each wavevector.", "The phonons' mesh has 546 wavevectors, and a listed mode's share of the heat is that of all its equivalent wavevectors together. The modes nearest Γ also stand for the longer waves that the mesh misses, so their shares, and those of the lowest frequencies, depend on the mesh.", "Tunnelling between branches is in the conductivity, and is left out of the shares of the heat and of the medians. Tunnelling isn't calculated again for any figure in grains, with one isotope or without four-phonon scattering.", "The grains' walls are taken to scatter every phonon.", "The 4f levels of Ho, which scatter phonons and hold heat in a real crystal, are left out.", "The heat capacity and the diffusivity too are the vibrations' alone.", "The supercells' electrons are smeared by 0.2 eV, which weakens any anomaly that comes from the Fermi surface.", "Wavevectors q are in the reciprocal axes of the conventional cell.", "Our tests of these vibrations against measurement had no crystal with a partly filled 4f shell in the core.", "The values leave out spin–orbit coupling.", "The remaining notes are on the crystal's structure and ground state.", "Ho is calculated as trivalent, with its 4f electrons held in the core, so their moment and levels are left out. Its PAW file is pslibrary's, regenerated with an added f projector that was set by agreement with VASP.", "The ground state's values with spin–orbit coupling are our DFT code's without it, plus the changes that VASP finds in r²SCAN, since our DFT code can't add it with our PAW files that hold 4f electrons in the core."], "caution": "Some of these results are doubtful; see the notes after them.", "structure": {"cell": {"a": 4.235, "b": 8.815, "c": 16.038}, "sites": [["Ho", "4g", 0, 0.2393, 0], ["Ho", "4i", 0, 0, 0.2055], ["Ir", "8l", 0, 0.2488, 0.3551], ["Ge", "4i", 0, 0, 0.4228], ["Ge", "4j", 0.5, 0, 0.0765], ["Ge", "8l", 0, 0.3464, 0.2016]], "relaxed_in": "r²SCAN", "starting_structure": "a measured one from the Crystallography Open Database"}, "values": {"conductivity_W_per_m_K": 4.6, "conductivity_by_axis_W_per_m_K": {"a": 5.2, "b": 5.5, "c": 3.2}, "isotopically_pure_conductivity_W_per_m_K": 4.7, "conductivity_in_100_nm_grains_W_per_m_K": 2.9, "lattice_thermal_diffusivity_mm2_per_s": 2.2, "isochoric_heat_capacity_MJ_per_m3_K": 2.11, "heat_carriers": {"median_free_path_nm": 57, "median_speed_km_per_s": 2.0, "median_lifetime_ps": 25, "percent_of_heat_capacity_that_carries_half_the_heat": 0.96}, "frequency_below_which_heat_is_carried_cm-1": {"50%": 45, "90%": 105}, "percent_of_heat_by_frequency_cm-1": {"0 to 40": 41, "40 to 60": 27, "60 to 80": 14, "80 to 100": 6, "100 to 120": 6, "120 to 140": 3, "over 140": 2}, "percent_of_heat_by_branch": {"1": 17, "2": 27, "3": 26, "4": 6, "5": 3, "6": 2, "7 to 48": 19}, "modes_that_carry_the_most_heat": [{"branch": 3, "at": "q = (0, 1/7, 0)", "equivalent_wavevectors": 2, "frequency_cm-1": 27, "speed_km_per_s": 4.8, "lifetime_ps": 95, "percent_of_heat": 3.7}, {"branch": 3, "at": "q = (0, 1/7, 1/3)", "equivalent_wavevectors": 4, "frequency_cm-1": 39, "speed_km_per_s": 4.3, "lifetime_ps": 44, "percent_of_heat": 3.0}, {"branch": 3, "at": "q = (1/13, 1/7, 0)", "equivalent_wavevectors": 4, "frequency_cm-1": 35, "speed_km_per_s": 4.2, "lifetime_ps": 47, "percent_of_heat": 2.7}, {"branch": 3, "at": "q = (1/13, 1/7, 1/3)", "equivalent_wavevectors": 8, "frequency_cm-1": 45, "speed_km_per_s": 3.9, "lifetime_ps": 28, "percent_of_heat": 2.6}, {"branch": 3, "at": "q = (1/13, 0, 0)", "equivalent_wavevectors": 2, "frequency_cm-1": 26, "speed_km_per_s": 4.2, "lifetime_ps": 64, "percent_of_heat": 2.3}, {"branch": 3, "at": "q = (0, 0, 1/3)", "equivalent_wavevectors": 2, "frequency_cm-1": 29, "speed_km_per_s": 4.1, "lifetime_ps": 48, "percent_of_heat": 2.0}, {"branch": 2, "at": "q = (1/13, 1/7, 0)", "equivalent_wavevectors": 4, "frequency_cm-1": 22, "speed_km_per_s": 2.7, "lifetime_ps": 82, "percent_of_heat": 2.0}, {"branch": 2, "at": "q = (1/13, 1/7, 1/3)", "equivalent_wavevectors": 8, "frequency_cm-1": 27, "speed_km_per_s": 2.5, "lifetime_ps": 39, "percent_of_heat": 1.5}], "heat_capacity_weighted_anharmonic_linewidth_percent_of_frequency": 0.88, "cubic_forces_at_classical_thermal_displacements_percent_of_harmonic": 18, "four_phonon_percent_of_heat_carrying_phonons_scattering": 9, "tunnelling_percent_of_conductivity": 2}, "ground_state": {"method": "r²SCAN", "program": "our DFT code", "energy_above_hull_meV_per_atom": 0, "magnetic_order_without_4f_moments": "none"}, "notes_on_the_results": {"notes": ["Its phonons live so long that scattering by electrons, which is left out, may well dominate. So the conductivity may be several times too high, and fall too fast with temperature.", "The conductivity would be 11% higher without four-phonon scattering, and unchanged in the relaxation-time approximation.", "Our own correction for the longest sound waves, which phono3py's mesh samples poorly, gives 11% of the conductivity.", "A separate calculation of its harmonic spectrum, by frozen waves, found no imaginary mode at its own wavevectors."]}, "run_times": {"this_property": ["Drawing of randomly displaced supercells: 2 s on 4 vCPUs (AMD EPYC).", "Our DFT code, r²SCAN single point, 90 runs: from 36 s (48 atoms, 18 k-points) to 15 min (80 atoms, 32 k-points) on 16 vCPUs, summing to 5.6 h.", "phono3py and FourPhonon, phonon Boltzmann transport with three-phonon scattering and randomly sampled four-phonon processes, after a fit of force constants to given forces (16 atoms, 546 three-phonon q-points): 4.5 min on 16 vCPUs (Intel Xeon).", "Together these used 91 vCPU-hours."]}}